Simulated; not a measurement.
{"formula": "Sr3FeSbO7", "space_group": "I4mm", "property": "lattice thermal conductivity", "of": {"temperature_K": 300}, "method": {"name": "harmonic phonons by finite displacements in r²SCAN+U", "program": "Our DFT code for the forces and phonopy 4.13 for the interpolation, with our own scripts for the force constants and sums", "known_error": "In our tests of r²SCAN, 11 of 136 crystals with a measured structure had an imaginary mode, and in 7 crystals whose lowest mode was at 20i to 73i cm⁻¹, VASP's lay within 9 cm⁻¹ of it."}, "notes": ["Its magnetic state has less symmetry than its space group, as has any distortion that comes with it, which can split modes, and where it makes two kinds of one named point, the softer is listed.", "Wavevectors q are in the reciprocal axes of the conventional cell.", "The values leave out spin–orbit coupling.", "The remaining notes are on the crystal's structure and ground state.", "In our tests on oxides, the gap in r²SCAN with a U missed measured ones by 0.5 eV on average, and was about as often too wide as too narrow.", "r²SCAN+U can choose the wrong magnetic order, or give one to a crystal that really has none."], "values": {"conductivity_W_per_m_K": null}, "structure": {"cell": {"a": 3.942, "c": 21.156}, "sites": [["Sr", "2a", 0, 0, 0], ["Sr", "2a", 0, 0, 0.1647], ["Sr", "2a", 0, 0, 0.3718], ["Fe", "2a", 0, 0, 0.5752], ["Sb", "2a", 0, 0, 0.7806], ["O", "2a", 0, 0, 0.4826], ["O", "2a", 0, 0, 0.6905], ["O", "2a", 0, 0, 0.8748], ["O", "4b", 0, 0.5, 0.085], ["O", "4b", 0, 0.5, 0.2858]], "relaxed_in": "r²SCAN+U (U = 2.5 eV on Fe)", "starting_structure": "a calculated one, made by putting other elements into a structure from the Materials Project or the Crystallography Open Database and relaxing it with the learned potential PET-OMat"}, "ground_state": {"method": "r²SCAN+U", "program": "our DFT code", "energy_above_hull_meV_per_atom": 36, "magnetic_order": "antiferromagnetic"}, "notes_on_the_results": {"notes": ["No conductivity was calculated, since the Boltzmann equation needs every phonon to be real.", "There are imaginary modes at 3 of the 5 wavevectors that were calculated. The lowest calculated mode is 104i cm⁻¹ at q = (1/2, 1/2, 0). It has 100% of its kinetic energy on O, and moves the atoms mostly perpendicular to c. O moves furthest. So the crystal would distort at 0 K, unless zero-point motion prevents it. Heat can make such a structure stable, which harmonic phonons can't show."]}, "run_times": {"this_property": ["Our DFT code, r²SCAN+U single point, 97 runs (spin-polarised): from 15 s (24 atoms, 96 k-points) to 57 s (48 atoms, 48 k-points) on 16 vCPUs (AMD EPYC), summing to 63 min.", "Our DFT code, PBEsol+U single point (24 atoms, 32 k-points, spin-polarised): 18 s on 4 vCPUs (AMD EPYC).", "Our DFT code, PBEsol+U single point (24 atoms, 189 k-points, spin-polarised): 20 s on 16 vCPUs (AMD EPYC).", "Our DFT code, PBEsol+U relaxation (24 atoms, 32 k-points, spin-polarised, 7 steps): 17 s on 16 vCPUs (AMD EPYC).", "Our DFT code, PBEsol+U single point with band energies, 2 runs (24 atoms, 189 k-points, spin-polarised): 24 s (bands at 22 k-points) and 33 s (bands at 44 k-points) on 16 vCPUs (AMD EPYC).", "Our DFT code, PBEsol+U DFPT permittivity and Born charges with their ground state (24 atoms, 48 k-points, further k-points of its own for the field's response, spin-polarised): 51 s on 16 vCPUs (AMD EPYC).", "phonopy, phonon spectrum and thermal properties from given force constants (12 atoms): 4 s on 4 vCPUs (AMD EPYC).", "phonopy, phonon density of states from given force constants (12 atoms): 3 s on 4 vCPUs (AMD EPYC).", "Together these used 17 vCPU-hours."]}}